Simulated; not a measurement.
{"formula": "LiInSe2", "space_group": "I-42d", "property": "Seebeck coefficient against doping and temperature", "of": {"carriers": "electrons"}, "method": {"name": "Boltzmann equation at a constant relaxation time, on HSE06's bands with spin–orbit coupling, as our own script fitted them to its levels and r²SCAN's", "program": "The DFT code and BoltzTraP2 26.3.1", "known_error": "In our only tests with gaps over 1 eV in r²SCAN, on three oxides and TiCoSb, whose gaps reach 2.2 eV, it fell short of all 14 measured coefficients, typically by a third."}, "notes": ["BoltzTraP2 interpolated the bands from 87 k-points that symmetry leaves distinct, and misses further points near the edges by about 1 meV.", "Each mass is that of one parabolic band with as many electrons and the same conductivity or Seebeck coefficient.", "The values without an axis are for grains of all orientations side by side.", "While one sign of carrier conducts, the coefficient depends on how the relaxation time changes with energy, and not on its length. The second set of values has scattering in proportion to the density of states, which in doped crystals missed measurements by more, nearly always falling short, and sometimes had the wrong sign.", "The highest power factor is sought among the dopings of 10¹⁷ to 10²¹ per cm³ that give the coefficient the carriers' own sign, and leave the Fermi level within 0.5 eV of the gap.", "Doping only moves the Fermi level in the static crystal's bands, which is crude at 10²¹ per cm³. Phonon drag and polarons are left out, and whether the crystal can be so doped or so heated isn't calculated.", "The remaining notes are on the crystal's structure and ground state.", "The gap in r²SCAN+rVV10 is typically 20 to 30% too narrow, by our tests."], "caution": "Some of these results are doubtful; see the notes after them.", "structure": {"cell": {"a": 5.948, "c": 11.687}, "sites": [["Li", "4a", 0, 0, 0], ["In", "4b", 0, 0, 0.5], ["Se", "8d", 0.241, 0.25, 0.125]], "relaxed_in": "r²SCAN+rVV10", "starting_structure": "a calculated one from the Materials Project"}, "values": {"net_doping_per_cm3": [1e+18, 1e+19, 1e+20, 1e+21], "seebeck_coefficient_microvolt_per_K": {"300 K": [-314, -137, -38, null], "600 K": [-406, -216, -74, null], "900 K": [-462, -269, -108, null]}, "seebeck_coefficient_with_scattering_by_density_of_states_microvolt_per_K": {"300 K": [-262, -96, -13, null], "600 K": [-350, -163, -31, null], "900 K": [-401, -209, -51, null]}, "seebeck_coefficient_by_axis_microvolt_per_K": {"a": {"300 K": [-314, -137, -38, null], "600 K": [-406, -216, -75, null], "900 K": [-463, -270, -109, null]}, "c": {"300 K": [-314, -136, -37, null], "600 K": [-405, -215, -72, null], "900 K": [-460, -267, -105, null]}}, "conductivity_over_relaxation_time_1e18_per_ohm_m_s": {"300 K": [0.11, 1.1, 8.4, null], "600 K": [0.1, 0.98, 8.1, null], "900 K": [0.092, 0.91, 7.6, null]}, "conductivity_over_relaxation_time_by_axis_1e18_per_ohm_m_s": {"a": {"300 K": [0.11, 1.1, 8.7, null], "600 K": [0.1, 1.0, 8.4, null], "900 K": [0.096, 0.94, 8.0, null]}, "c": {"300 K": [0.1, 0.99, 7.7, null], "600 K": [0.095, 0.92, 7.5, null], "900 K": [0.086, 0.84, 7.0, null]}}, "fermi_level_above_the_conduction_band_bottom_eV": {"300 K": [-0.03, 0.06, 0.27, null], "600 K": [-0.11, 0.02, 0.26, null], "900 K": [-0.23, -0.03, 0.24, null]}, "conductivity_mass_in_electron_masses": {"300 K": [0.26, 0.27, 0.34, null], "600 K": [0.28, 0.29, 0.35, null], "900 K": [0.3, 0.31, 0.37, null]}, "seebeck_mass_in_electron_masses": {"300 K": [0.25, 0.25, 0.27, null], "600 K": [0.25, 0.26, 0.27, null], "900 K": [0.26, 0.26, 0.28, null]}, "highest_power_factor_over_relaxation_time_1e10_W_per_m_K2_s": {"300 K": 2.0, "600 K": 5.3, "900 K": 9.2}, "doping_at_that_power_factor_per_cm3": {"300 K": 1e+19, "600 K": 3e+19, "900 K": 6e+19}, "seebeck_coefficient_at_that_power_factor_microvolt_per_K": {"300 K": -137, "600 K": -139, "900 K": -141}, "gap_of_these_bands_eV": 2.5}, "ground_state": {"method": "r²SCAN+rVV10", "program": "dft", "energy_above_hull_meV_per_atom": 0, "magnetic_order": "none"}, "notes_on_the_results": {"notes": ["The bands are r²SCAN's, corrected by a fit to HSE06's own levels at 51 k-points. Near the edges the fit misses a point that is left out of it by about 1 meV, on average.", "The bands have a gap of 2.50 eV, against a gap of 2.05 eV in r²SCAN with spin–orbit coupling.", "Within 0.3 eV of their bottom, the conduction bands have minima at Γ (one valley).", "A null Seebeck coefficient at one doping is where the Fermi level would lie over 0.5 eV beyond the gap, which wasn't calculated."]}, "run_times": {"this_property": ["r²SCAN single point, 2 runs (8 atoms): 6 s (75 k-points) and 12 s (200 k-points) on 4 vCPUs.", "r²SCAN single point with band energies, 2 runs (8 atoms, 75 k-points): 8 s (bands at 3 k-points) and 16 s (bands at 49 k-points) on 4 vCPUs (AMD EPYC).", "r²SCAN+SOC single point with band energies, 3 runs (8 atoms, 75 k-points): from 10 s (bands at 27 k-points) to 21 s (bands at 56 k-points) on 16 vCPUs (Intel Xeon), summing to 42 s.", "r²SCAN+SOC single point with band energies, 2 runs (8 atoms, 75 k-points): 24 s (bands at 3 k-points) and 25 s (bands at 5 k-points) on 4 vCPUs (Intel Xeon).", "Gaussian-process model of a hybrid's correction to the bands, 3 runs: 1 to 2 s each on 4 vCPUs, summing to 4 s.", "HSE06+SOC single point with band energies, 2 runs (8 atoms, 16 k-points, light settings): 2.5 min (bands at 20 k-points) and 3.2 min (bands at 26 k-points) on 16 vCPUs (Intel Xeon).", "BoltzTraP2, band interpolation and Boltzmann transport (8 atoms, 14 bands, 87 irreducible k-points): 5 s on 4 vCPUs (Intel Xeon).", "BoltzTraP2, band interpolation and search for valleys (8 atoms, 14 bands, 87 irreducible k-points): 2 s on 4 vCPUs (Intel Xeon).", "Together these used 1.8 vCPU-hours."]}}